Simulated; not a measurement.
{"formula": "ZnNiOS", "space_group": "P6_3mc", "property": "Bader charges", "method": {"name": "r²SCAN, with Bader's analysis of the density", "program": "our DFT code", "known_error": "In our tests on over 100 crystals, our DFT code's and VASP's mean charges of an element differed by 0.01 e in the median, and by about 0.3 e at most, in perchlorates, where our DFT code's match a calculation with all the electrons."}, "notes": ["A Bader charge is not an oxidation state: in a salt it's usually smaller, and in an alloy it also counts how the atoms share the space.", "Our own script averages the atoms' charges, and gives any maximum of the density on a bond between two like atoms of a non-metal or metalloid to those atoms.", "The remaining notes are on the crystal's structure and ground state.", "A non-collinear magnetic order, of which none was calculated, may be lower.", "r²SCAN can choose the wrong magnetic order, or give one to a crystal that really has none."], "caution": "The crystal's structure or ground state is in some doubt; see the notes after the results.", "values": {"mean_charges_e": {"Zn": 1.04, "Ni": 1.15, "O": -1.21, "S": -0.98}, "mean_basin_volumes_Å3": {"Zn": 11.8, "Ni": 10.3, "O": 13.2, "S": 19.4}}, "structure": {"cell": {"a": 3.377, "c": 11.082}, "sites": [["Zn", "2a", 0, 0, 0], ["Ni", "2b", "1/3", "2/3", 0.241], ["O", "2a", 0, 0, 0.1679], ["S", "2b", "1/3", "2/3", 0.8838]], "relaxed_in": "r²SCAN", "starting_structure": "a calculated one from the Open Quantum Materials Database"}, "ground_state": {"method": "r²SCAN", "program": "our DFT code", "energy_above_hull_meV_per_atom": 264, "magnetic_order": "antiferromagnetic"}, "notes_on_the_results": {"notes": ["The remaining notes are on the crystal's structure and ground state.", "In its magnetic order, a distortion strains the crystal by up to 0.2% and shifts atoms by up to 0.01 Å, which is averaged out in the structure that is given.", "Without a U, the gap in r²SCAN of a compound with moments on an open d shell can be several times too narrow."]}, "run_times": {"this_property": ["Our DFT code, r²SCAN single point with Bader charges (32 atoms, 144 k-points, spin-polarised): 90 s on 16 vCPUs (AMD EPYC)."]}}